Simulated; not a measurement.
{"subject": "Diffusion of one Pt adatom on Pd(111)", "series": ["Adatoms on Pd(111), in which the adatom changes", "Pt adatoms on metals' close-packed faces, in which the substrate's metal changes"], "substrate": "The cell has Pd₆₄ and one adatom, in 10.96 × 10.96 Å at 60°, and is 22.1 Å high. It was cut from the fcc crystal (a = 3.875 Å in PBEsol), with close-packed rows along x, and its lowest 32 atoms are held. The clean slab was relaxed in each semilocal method, also from one random shake, which found nothing lower by over 0.02 eV. No other reconstruction was tried, whatever the real face does.", "method": {"PBEsol": "Plane-wave PAW in the DFT code, with a cutoff of 420 eV (the middle of a smooth one), 3 × 3 k-points centred on Γ, Gaussian smearing of 0.15 eV extrapolated to zero, and a dipole correction. Sites and saddles were run without spin, unless a test of each found a lower magnetic state. Each site and saddle is converged to 0.03 eV/Å on DFT's own forces, and each saddle's DFT curvature along its path is negative or nearly zero, unless a doubt says otherwise. Forces had an SCF tolerance of 1e-6 eV an atom, which is looser than the default. Each energy had the default, and the program's search for lower electronic states. In a magnetic slab that search keeps the order of the slab's moments.", "r²SCAN+rVV10": "Converged in the same way at its own lattice constant (+0.4%), with a cutoff of 570 eV. Its points began at PBEsol's, and it had no search of its own for other sites or paths.", "RPBE": "Converged in the same way at its own lattice constant (+2.7%), with a cutoff of 420 eV. Its points began at PBEsol's, and it had no search of its own for other sites or paths.", "search": "The learned potential PET-MAD-S v1.6.0, corrected to this case's 9 PBEsol points, proposed the structures. From 6 unlike places it found 2 sites and traced 2 paths between sites, and 4 exchanges with one surface atom, of which DFT followed the lowest if it came within about 0.6 eV of the hops. Every energy here is DFT's, but which sites a saddle joins, and the stability of each point in other directions, rest on that corrected potential. An exchange that DFT didn't follow can still end far below the adatom's lowest site.", "left_out": "The energies have no zero-point or thermal part, and no spin–orbit coupling. The cell is neutral, and the surface has no defects but those named."}, "known_errors": ["Against 87 measured barriers on flat faces, mostly of metals, r²SCAN+rVV10's median error is 26% (0.08 eV), more often too high than too low, which misses our mark of 20%. Between cases that share an adatom or a substrate and differ by over 0.1 eV, it has the right order in 169 of 186 pairs, with a mean error of 47% of the mean difference. The measurements have errors too, and those of different laboratories sometimes differ severalfold. On the 67 that all three have, the median errors are 25% in r²SCAN+rVV10, 26% in PBEsol and 19% in RPBE.", "Against 26 measured adsorption energies of metal atoms, nearly all on metals, r²SCAN+rVV10's median error is 26% (0.53 eV; always guessing the measured median gives 15%), and it binds too strongly in 21. That misses our mark of 10%.", "A harder search from other starts, begun on another potential, was made for 24 random cases of this sort. It changed none of 31 barriers by over 0.03 eV, and 2 more had a value in only one of the searches. Rearranged structures are only met by chance, and it met one over 0.1 eV below the usual search's lowest in 1 of those cases. In one its lowest site was 1.6 eV (20%) higher.", "In 15 random cases on flat metals, two more layers with a finer k-mesh and more vacuum changed barriers by a mean of 0.01 eV (2% of their mean size) and at most 0.03 eV, and adsorption energies by a mean of 0.04 eV (1% or less of their mean size) and at most 0.14 eV. In 1 case the larger cell gave no barrier. In one more the two cells' lowest sites were unlike structures, 2.8 eV apart.", "In 11 random cases on flat metals, a wider cell changed barriers by a mean of 0.01 eV (3% of their mean size) and at most 0.07 eV, and adsorption energies by a mean of 0.04 eV (1% of their mean size) and at most 0.11 eV. In one more the two cells' lowest sites were unlike structures, 1.1 eV apart."], "meanings": "An adsorption energy is from the clean slab and the free atom, and is negative where the atom binds. A barrier for hopping is the highest saddle on the lowest route that was found from the adatom's lowest site to a copy of it, less that site's energy. A structure counts as rearranged, and not as a site, if an atom of the slab has left its place, or if the adatom lies over 2 Å below where it would touch the slab from above (by covalent radii).", "doubts": ["Some of these results are doubtful; see the notes after them."], "energies_eV": {"barrier for hopping, in the easiest direction": {"PBEsol": 0.175, "r²SCAN+rVV10": 0.156, "RPBE": 0.136}, "adsorption energy": {"PBEsol": -4.662, "r²SCAN+rVV10": -4.405, "RPBE": -3.455}}, "agreement_between_methods": ["The barrier for hopping spans 0.039 eV among these 3 methods, or 25% of their mean size.", "The adsorption energy spans 1.207 eV among these 3 methods, or 29% of their mean size.", "They agree on the sign of each energy that more than one of them gives."], "rates_per_second": {"about": "At 25, 100, 250 and 400 °C, for crossing one copy of that saddle from the site that its barrier counts from, by transition-state theory with no tunnelling or recrossing. Every method takes PBEsol's prefactors, which treat the adatom alone, on a held slab, as a quantum harmonic oscillator. The prefactors haven't been checked against measurements, and an error of 0.1 eV in a barrier changes a rate 49-fold at 25 °C and 5.6-fold at 400 °C.", "hopping, in the easiest direction": {"prefactor": "1.9e12, 1.8e12, 1.8e12, 1.8e12 (from vibrations of 2.3, 2.3 and 4.2 THz at the site, and 2.8 and 4.1 THz across the saddle)", "note": "The barrier is under 3 kT from 400 °C in r²SCAN+rVV10 and RPBE. The motion is then no longer by separate hops, and the rate is only a scale.", "PBEsol": "2.0e9, 8.0e9, 3.8e10, 9.0e10", "r²SCAN+rVV10": "4.3e9, 1.4e10, 5.8e10, 1.3e11", "RPBE": "9.3e9, 2.7e10, 9.0e10, 1.8e11", "fastest_over_slowest": "4.6, 3.4, 2.4, 2"}}, "routes_in_PBEsol": {"barrier for hopping, in the easiest direction": "Routes of this height span the whole plane. On the corrected potential one of them has 2 moves, of 1.6 and 1.6 Å, and advances by (1.4, -2.4) Å."}, "sites_and_saddles_in_PBEsol": {"lowest site": {"place": "an fcc hollow (above no atom of the second layer)", "nearest_neighbours_A": "3 Pd at 2.52", "height_over_the_clean_slab's_outermost_atom_A": 1.87, "most_displaced_atom_of_the_slab": "Pd, by 0.10 Å", "adatom's_Bader_charge_e": -0.13, "adatom's_Hirshfeld_moment_muB": 0.0, "change_in_the_work_function_eV": -0.21, "atoms_around_the_adatom_A": "Pt 0.00 0.00 0.00; Pd 1.45 -0.84 -1.88; Pd -1.45 -0.84 -1.88; Pd 0.00 1.68 -1.88; Pd 2.73 1.58 -1.85; Pd 0.00 -3.16 -1.85; Pd -2.74 1.58 -1.85"}, "saddle of the hop": {"energy_over_the_lowest_site_eV": 0.175, "place": "0.2 Å from a bridge", "nearest_neighbours_A": "2 Pd at 2.47, 1 Pd at 2.73", "height_over_the_clean_slab's_outermost_atom_A": 1.85, "most_displaced_atom_of_the_slab": "Pd, by 0.18 Å", "adatom's_Bader_charge_e": -0.14, "adatom's_Hirshfeld_moment_muB": 0.0, "change_in_the_work_function_eV": -0.19, "adatom's_rough_share_of_the_motion_along_the_path": 0.88, "atoms_around_the_adatom_A": "Pt 0.00 0.00 0.00; Pd -0.92 1.23 -1.94; Pd 0.61 -1.41 -1.94; Pd 1.83 1.06 -1.73; Pd -2.15 -1.24 -1.76; Pd 3.29 -1.29 -1.84; Pd 0.53 3.50 -1.84; Pd 0.52 0.30 -4.08"}, "other site 1": {"energy_over_the_lowest_site_eV": 0.136, "place": "an hcp hollow (above an atom of the second layer)", "nearest_neighbours_A": "3 Pd at 2.53", "height_over_the_clean_slab's_outermost_atom_A": 1.91, "most_displaced_atom_of_the_slab": "Pd, by 0.06 Å", "adatom's_Bader_charge_e": -0.13, "adatom's_Hirshfeld_moment_muB": 0.0, "change_in_the_work_function_eV": -0.21, "atoms_around_the_adatom_A": "Pt 0.00 0.00 0.00; Pd -1.42 0.82 -1.92; Pd 0.00 -1.65 -1.92; Pd 1.43 0.82 -1.92; Pd -2.74 -1.58 -1.90; Pd 0.00 3.17 -1.90; Pd 2.75 -1.58 -1.90; Pd 0.00 0.00 -4.15"}}, "clean_surface": {"work_function_eV": {"PBEsol": 5.4, "r²SCAN+rVV10": 5.29, "RPBE": 5.04}, "top_layer's_d_band_centre_from_the_Fermi_level_eV": {"PBEsol": {"Pd": -1.79}}, "largest_Hirshfeld_moment_of_an_atom_muB": {"PBEsol": 0.0, "r²SCAN+rVV10": 0.5, "RPBE": 0.41}}, "free_atom": {"moment_muB": {"PBEsol": 2.0, "r²SCAN+rVV10": 2.0, "RPBE": 2.0}, "has_fractional_occupations_in": ["PBEsol"]}, "notes_on_the_results": {"doubts": ["The clean slab is magnetic in r²SCAN+rVV10 (up to 0.50 μB on an atom) and RPBE (up to 0.41 μB on an atom), but not in PBEsol. That magnetism may be an error of the functional, which its values then carry."]}, "run_times": ["r²SCAN+rVV10 relaxation of a bulk metal in the DFT code (1 atoms): 9 s on 8 vCPUs (AMD EPYC).", "r²SCAN+rVV10 relaxation of a clean slab (64 atoms): 696 s on 16 vCPUs (AMD EPYC).", "PBEsol relaxation of a bulk metal in the DFT code (1 atoms): 7 s on 8 vCPUs (AMD EPYC).", "PBEsol relaxation of a clean slab, 2 runs (64 atoms): 76 to 222 s each on 16 vCPUs (AMD EPYC).", "search for sites and paths on the learned potential PET-MAD-S v1.6.0 (65 atoms): 254 s on 8 vCPUs (AMD EPYC).", "PBEsol single points that steer the search in the DFT code, 3 runs (65 atoms): 131 to 189 s each on 16 vCPUs (AMD EPYC, Intel Xeon).", "search for sites and paths on the learned potential PET-MAD-S v1.6.0, corrected to the DFT points so far, 2 runs (65 atoms): 193 to 329 s each on 8 vCPUs (AMD EPYC, Intel Xeon).", "PBEsol points that settle a minimum, and its search for lower states, in the DFT code, 2 runs (65 atoms): 300 to 434 s each on 16 vCPUs (AMD EPYC, Intel Xeon).", "PBEsol points that settle a saddle, and its search for lower states, in the DFT code (65 atoms): 939 s on 16 vCPUs (Intel Xeon).", "PBEsol single point of a clean slab, with the search for lower states, in the DFT code (64 atoms): 229 s on 16 vCPUs (AMD EPYC).", "PBEsol states of a free atom in the DFT code (1 atoms): 16 s on 8 vCPUs (AMD EPYC).", "PBEsol single points for the adatom's vibrations in the DFT code, 2 runs (65 atoms): 156 to 187 s each on 16 vCPUs (AMD EPYC).", "r²SCAN+rVV10 single point of a clean slab, with the search for lower states, in the DFT code (64 atoms): 350 s on 16 vCPUs (AMD EPYC).", "r²SCAN+rVV10 states of a free atom in the DFT code (1 atoms): 323 s on 8 vCPUs (AMD EPYC).", "r²SCAN+rVV10 points that settle a minimum, and its search for lower states, in the DFT code, 2 runs (65 atoms): 511 to 1,359 s each on 16 vCPUs (AMD EPYC, Intel Xeon).", "r²SCAN+rVV10 points that settle a saddle, and its search for lower states, in the DFT code (65 atoms): 1,048 s on 16 vCPUs (AMD EPYC).", "RPBE relaxation of a bulk metal in the DFT code (1 atoms): 12 s on 8 vCPUs (AMD EPYC).", "RPBE relaxation of a clean slab, 2 runs (64 atoms): 30 to 203 s each on 16 vCPUs (AMD EPYC).", "RPBE single point of a clean slab, with the search for lower states, in the DFT code (64 atoms): 193 s on 16 vCPUs (AMD EPYC).", "RPBE states of a free atom in the DFT code (1 atoms): 24 s on 8 vCPUs (AMD EPYC).", "RPBE points that settle a minimum, and its search for lower states, in the DFT code, 2 runs (65 atoms): 358 to 502 s each on 16 vCPUs (AMD EPYC).", "RPBE points that settle a saddle, and its search for lower states, in the DFT code (65 atoms): 484 s on 16 vCPUs (Intel Xeon)."]}